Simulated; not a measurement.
{"formula": "Hf4CoNi3", "space_group": "Pmm2", "property": "electric field gradients and quadrupole couplings", "method": {"name": "r²SCAN", "program": "our DFT code", "known_error": "In our tests on 74 crystals, none a known magnet or with a U, 83 quadrupole couplings lay typically 10% from the measured ones, but small ones can be far off, and in four salts with nearly degenerate d orbitals Fe's Mössbauer splittings were mostly 1.6 to 3 times too large."}, "notes": ["The gradients are for atoms at rest. Vzz is the tensor's principal value of largest size. A coupling is the size of eQVzz/h, for the isotope's tabulated quadrupole moment Q (Stone, IAEA, INDC(NDS)-0833, 2021). A site's number counts its element's sites in the structure's order.", "Spin–orbit coupling is left out, which can move the gradients at and beside Hf. In our tests it moved some heavy elements' by next to nothing, and Bi's in Bi₂Se₃ by over half.", "The gradients are those of the magnetic state, whose order, uneven filling of the orbitals or slight distortion can give a site a gradient or an asymmetry that the structure's symmetry forbids. Where it makes a site's atoms differ, the largest is given. An NQR line leaves out the hyperfine field of that order, which would split it.", "The remaining notes are on the crystal's structure and ground state.", "r²SCAN puts the magnetic metals Cr, Fe and Co too low in energy beside many of their compounds, so one that has been made can seem unstable, most of all where that element is among its competing phases.", "r²SCAN can give a metal moments that are too large, or that the real one lacks, and can choose the wrong order."], "caution": "Some of these results are doubtful; see the notes after them.", "structure": {"cell": {"a": 3.191, "b": 4.086, "c": 9.757}, "sites": [["Hf", "1a", 0, 0, 0], ["Hf", "1b", 0, 0.5, 0.2838], ["Hf", "1c", 0.5, 0, 0.5066], ["Hf", "1d", 0.5, 0.5, 0.7836], ["Co", "1a", 0, 0, 0.7299], ["Ni", "1b", 0, 0.5, 0.5574], ["Ni", "1c", 0.5, 0, 0.2267], ["Ni", "1d", 0.5, 0.5, 0.0624]], "relaxed_in": "r²SCAN", "starting_structure": "a calculated one from the Alexandria database"}, "values": {"sites": {"Hf1": {"Vzz_1e21_V_per_m2": 5.87, "asymmetry": 0.87, "isotope": "177Hf", "quadrupole_coupling_size_MHz": 478, "highest_NQR_line_MHz": 94.2}, "Hf2": {"Vzz_1e21_V_per_m2": 4.29, "asymmetry": 0.99, "isotope": "177Hf", "quadrupole_coupling_size_MHz": 349, "highest_NQR_line_MHz": 67.0}, "Hf3": {"Vzz_1e21_V_per_m2": -4.65, "asymmetry": 0.48, "isotope": "177Hf", "quadrupole_coupling_size_MHz": 379, "highest_NQR_line_MHz": 79.3}, "Hf4": {"Vzz_1e21_V_per_m2": 0.9, "asymmetry": 0.8, "isotope": "177Hf", "quadrupole_coupling_size_MHz": 73.2, "highest_NQR_line_MHz": 14.6}, "Co": {"Vzz_1e21_V_per_m2": 5.83, "asymmetry": 0.34, "Vzz_axis": "along a", "isotope": "59Co", "quadrupole_coupling_size_MHz": 59.2, "highest_NQR_line_MHz": 12.5}, "Ni1": {"Vzz_1e21_V_per_m2": 4.64, "asymmetry": 0.08, "isotope": "61Ni", "quadrupole_coupling_size_MHz": 18.2, "highest_NQR_line_MHz": 9.09}, "Ni2": {"Vzz_1e21_V_per_m2": 4.77, "asymmetry": 0.14, "isotope": "61Ni", "quadrupole_coupling_size_MHz": 18.7, "highest_NQR_line_MHz": 9.38}, "Ni3": {"Vzz_1e21_V_per_m2": 4.65, "asymmetry": 0.12, "isotope": "61Ni", "quadrupole_coupling_size_MHz": 18.2, "highest_NQR_line_MHz": 9.13}}}, "ground_state": {"method": "r²SCAN", "program": "our DFT code", "energy_above_hull_meV_per_atom": 30, "magnetic_order": "antiferromagnetic"}, "notes_on_the_results": {"notes": ["By Löwdin's projections, Co's d orbitals hold 7.89 electrons, and dxy + dx²−y² − (dxz + dyz)/2 − dz² is +0.06, with z along the axis of Vzz. These counts move charge from anions to cations, so they compare only between sites with like neighbours, and to about 0.03 electron. A positive imbalance makes Vzz more positive, but uneven p orbitals, which aren't counted, often outweigh it.", "The gradient at Ni1, Ni2 and Ni3 is less sure than the known error says. In our repeats of gradients over 0.3 × 10²¹ V/m² that passed our other checks, our DFT code's and VASP's sizes differed by over a quarter at 17 of 48 sites of Ni and 12 of 44 of Ir, against 4% of all others.", "At Hf1, Hf2, Hf3, Hf4, Ni1, Ni2 and Ni3, a coarser mesh of k-points may change the gradient by up to a quarter, or by 0.04 × 10²¹ V/m² where it is small.", "Where the asymmetry is near 1, Vzz's sign and axis say little."]}, "run_times": {"this_property": ["Our DFT code, r²SCAN single point with electric field gradients, 2 runs (16 atoms, spin-polarised): 1.9 min (360 k-points) and 5.3 min (768 k-points) on 16 vCPUs (AMD EPYC).", "Our DFT code, r²SCAN single point (16 atoms, 360 k-points, spin-polarised): 2.5 min on 16 vCPUs (AMD EPYC).", "Together these used 2.6 vCPU-hours."]}}